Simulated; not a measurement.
{"formula": "In2TeSe", "space_group": "P-6m2", "property": "vacancy", "of": {"defect": "Te vacancy", "charge": 0}, "method": {"name": "r²SCAN+rVV10 supercell, relaxed in a fixed cell", "program": "dft", "known_error": "In 25 pure metals the vacancy's energy was 0.3 eV from the measured one on average and up to 1.1 eV off, and five vacancies other than O's in compounds with a gap were 0.2 to 1.1 eV too low; no alloy or metallic compound was checked, and of magnetic compounds only two oxides, whose O vacancies were 0.3 and 0.9 eV too high."}, "notes": ["It is in a supercell of 72 atoms that repeats every 12.5 Å.", "In the compound the chemical potential of Te is at most its element's, and wherever it is lower, the vacancy costs less by as much.", "Only the neutral defect was calculated, though in a crystal with a gap a charged one may cost less.", "The values leave out spin–orbit coupling."], "caution": "The crystal's structure or ground state is in some doubt; see the notes after the results.", "structure": {"cell": {"a": 4.169, "c": 17.249}, "sites": [["In", "2g", 0, 0, 0.0803], ["In", "2h", "1/3", "2/3", 0.419], ["Te", "2i", "2/3", "1/3", 0.1647], ["Se", "2g", 0, 0, 0.3504]], "relaxed_in": "r²SCAN+rVV10", "starting_structure": "a calculated one, made by putting other elements into a structure from the Materials Project or the Crystallography Open Database and relaxing it with the learned potential PET-OMat"}, "values": {"formation_energy_with_its_atom_put_in_its_element_eV": 1.91, "the_same_with_no_atom_moved_eV": 2.59, "element_as": "trigonal Te (space group P3_121)", "change_of_net_moment_muB": 0.0}, "ground_state": {"method": "r²SCAN+rVV10", "program": "dft", "energy_above_hull_meV_per_atom": 19, "magnetic_order": "none"}, "notes_on_the_results": {"notes": ["Relaxing moves the nearest atoms: 3 In by 0.41 Å inwards. The distances that shorten by 0.4 Å or more, to under 3.6 Å, are 3 In–In from 4.17 to 3.34 Å.", "The crystal's gap in r²SCAN+rVV10 is 0.40 eV, and the vacancy leaves no level deep in it, and no free electrons or holes. Its filled levels lie in the valence band or near it, so any electrons that it frees lie that low, which doesn't rule out a deep donor.", "A learned potential (PET-OMat) gave DFT its first guess, and found no other low minimum by pushing the atoms around this vacancy. From the undistorted crystal, DFT reached the same energy.", "The remaining notes are on the crystal's structure and ground state.", "In r²SCAN+rVV10, a gap as narrow as this crystal's is often half the real one, or less."]}, "run_times": {"this_property": ["The learned potential PET-OMat, relaxations of a supercell with a vacancy (71 atoms, 1 defect position): 47 s on 16 vCPUs (AMD EPYC).", "r²SCAN+rVV10 relaxation in a fixed cell, 3 runs (2×2×2 k-mesh): from 54 s (71 atoms, 4 steps) to 74 s (71 atoms, 9 steps) on 16 vCPUs (AMD EPYC), summing to 3.0 min.", "r²SCAN+rVV10 single point, 6 runs (71 atoms): from 28 s (2×2×2 k-mesh) to 82 s (2×2×2 k-mesh, spin-polarised) on 16 vCPUs (AMD EPYC), summing to 6.0 min.", "r²SCAN+rVV10 single point, 2 runs (8 atoms): 9 s (72 k-points) and 10 s (243 k-points) on 4 vCPUs (Intel Xeon 6975P-C).", "Together these used 2.6 vCPU-hours.", "Its runs, timed or not, include those on the perfect crystal, but not any shared ones behind its element's energy."]}}